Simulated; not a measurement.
{"material": "amorphous Nb₂O₅", "defect": "H in place of O", "method": "These results are calculated by density functional theory, in the hybrid HSE06 unless a key names another functional. The film is modelled by 6 periodic cells, with no surface, which were chosen from 8 for a low energy and a wide gap. First the learned potential PET-MAD-S 1.6 quenched them from the melt at about 60 K/ps, with springs to keep hot anions from pairing. r²SCAN then aged each by keeping whichever of over 100 local disturbances lowered it, and r²SCAN+rVV10 relaxed it to zero stress. Plain r²SCAN then relaxed its atoms once more. Each site is a random O atom of a cell. The film only relaxes about the defect, and isn't melted or annealed with it, so an impurity that was there during growth may be bonded otherwise. Our plane-wave PAW DFT code relaxed each charge at fixed volume and spin, first in r²SCAN (500 eV) from distorted starts and from the neighbouring charges' structures, and then in HSE06 (450 eV) from the best of those, at Γ. Spin–orbit coupling and zero-point motion are left out. Charged cells have Kumagai and Oba's correction, and vertical levels that of Gake et al., both in our own code, with the film's dielectric constants from perturbation theory in r²SCAN, at Γ in one to three of its cells.", "known_error": "In our tests, mostly on vacancies, H and main-group guests in oxides and nitrides, a site's thermodynamic level in HSE06 moved by 0.05 eV in VASP at the same structures (root mean square), by 0.2 in a cell four times as large, and by 0.2 with 60% more starts, which moved a mean of six sites by 0.1. Most hardly moved, and a few by 1 eV or more. Those starts moved HSE06's vertical levels by 0.4 eV, and formation energies in both HSE06 and r²SCAN by 0.2, apart from two sites in Si₃N₄. Where we compared them, HSE06's gaps of such cells lay from about 1.5 eV under measured ones (SiO₂ and AlN) to about 1 over (Nb₂O₅), so whether a level near an edge is in a real film's gap isn't settled.", "check_against_measurements": "In HSE06, eleven vertical levels in amorphous oxides were 0.9 eV from measured absorption, photoemission and detrapping energies (root mean square), which misses our bar of 0.6, though an absorption also has the attraction that these leave out. The error in a change was 1.2 eV, against 2.1 for predicting none. HSE06's thermodynamic levels in two silicate glasses failed against redox potentials in melts: under 80% of pairs were in order, and changes were worse than predicting none. A melt compensates each charge and these cells don't, and the errors follow the defect's charge, by about 1 eV for each unit.", "warnings": ["Some of these results are doubtful; see the notes after them."], "definitions": "A level is the Fermi level at which two relaxed charges are equal in energy, whatever barrier lies between them. A vertical level keeps the atoms of its first charge, and has no attraction between electron and hole. Each method's edges are its own highest filled and lowest empty levels of the same cell with nothing added. They can be tail states, and they and the film's own traps can lie on the miscoordinated atoms that a fast quench leaves. U is the level at which a charge gains an electron less that at which it loses one. It is given only at sites where every carrier is on or beside the defect, so its mean needn't be the difference of the mean levels. A carrier counts as spread if under about half of it lies in a sphere of 15 atoms' volume. So small a cell can't hold a shallow, hydrogen-like state. A state with no unpaired electron is spin-restricted. Each method has its own state of each charge, which is the lowest that it found, except that one with a spread carrier has to be 0.7 eV lower to count, and one with a carrier trapped elsewhere 0.5 eV. Charges that weren't tried can be lower, as the film itself can trap further carriers. A bond is any contact within 0.45 Å of the covalent radii's sum that no third atom bridges at over 80°. Formation energies have the Fermi level at the method's own valence edge, and exchange atoms with H₂ molecules and O₂ molecules. They leave out what the glass itself gained, where undoing the defect shows a gain.", "charges_tried": ["+1", "0", "−1"], "sites": 6, "levels": [{"charges": "+1/0", "above_valence_edge_in_hse06_ev": {"mean": 3.88, "standard_deviation": 0.25, "sites": 6}, "below_conduction_edge_in_hse06_ev": {"mean": 0.43, "standard_deviation": 0.23, "sites": 6}, "above_valence_edge_by_site_in_hse06_ev": [4.11, 3.74, 4.24, 3.57, 3.73, 3.9], "above_valence_edge_where_all_carriers_are_on_or_beside_the_defect_in_hse06_ev": {"mean": 3.88, "standard_deviation": 0.28, "sites": 5}, "above_valence_edge_in_r2scan_ev": {"mean": 3.16, "standard_deviation": 0.18, "sites": 6}, "notes_on_hse06": ["At 5 of the 6 sites the spin changes on the atoms beside the H, and hardly on the H itself.", "At 1 of the 6 sites a carrier lies mainly on the film's atoms beyond the defect's first neighbours at charge 0, in a trap that the film has anyway or that the defect made."]}, {"charges": "0/−1", "above_valence_edge_in_hse06_ev": {"mean": 3.85, "standard_deviation": 0.17, "sites": 6}, "below_conduction_edge_in_hse06_ev": {"mean": 0.46, "standard_deviation": 0.1, "sites": 6}, "above_valence_edge_by_site_in_hse06_ev": [3.66, 3.63, 4.08, 3.88, 3.9, 3.94], "above_valence_edge_where_all_carriers_are_on_or_beside_the_defect_in_hse06_ev": {"mean": 3.95, "standard_deviation": 0.11, "sites": 3}, "above_valence_edge_in_r2scan_ev": {"mean": 3.01, "standard_deviation": 0.15, "sites": 5}, "notes_on_hse06": ["At 3 of the 6 sites the spin changes on the atoms beside the H, and hardly on the H itself.", "At 2 of the 6 sites a carrier lies mainly on the film's atoms beyond the defect's first neighbours at charge −1, in a trap that the film has anyway or that the defect made.", "At 1 of the 6 sites a carrier lies mainly on the film's atoms beyond the defect's first neighbours at charge 0 and −1, in a trap that the film has anyway or that the defect made."]}, {"charges": "+1/−1", "above_valence_edge_in_hse06_ev": {"mean": 3.86, "standard_deviation": 0.17, "sites": 6}, "below_conduction_edge_in_hse06_ev": {"mean": 0.45, "standard_deviation": 0.12, "sites": 6}, "above_valence_edge_by_site_in_hse06_ev": [3.88, 3.68, 4.16, 3.73, 3.82, 3.92], "above_valence_edge_where_all_carriers_are_on_or_beside_the_defect_in_hse06_ev": {"mean": 3.9, "standard_deviation": 0.23, "sites": 3}, "above_valence_edge_in_r2scan_ev": {"mean": 3.05, "standard_deviation": 0.08, "sites": 5}, "notes_on_hse06": ["At 3 of the 6 sites a carrier lies mainly on the film's atoms beyond the defect's first neighbours at charge −1, in a trap that the film has anyway or that the defect made."]}], "vertical_levels": [{"from_charge": "0", "to_charge": "+1", "above_valence_edge_in_hse06_ev": {"mean": 2.77, "standard_deviation": 0.26, "sites": 5}, "below_conduction_edge_in_hse06_ev": {"mean": 1.54, "standard_deviation": 0.27, "sites": 5}, "above_valence_edge_by_site_in_hse06_ev": [3.14, 2.62, 2.93, 2.54, 2.63, null], "notes_on_hse06": ["At 1 of the 6 sites there is no value, as a carrier lay away from the defect, the orbital nearest the gap wasn't the defect's, the changed state wasn't found on it, or a calculation failed. The mean leaves such sites out."]}, {"from_charge": "−1", "to_charge": "0", "above_valence_edge_in_hse06_ev": {"mean": 2.82, "standard_deviation": 0.28, "sites": 3}, "below_conduction_edge_in_hse06_ev": {"mean": 1.54, "standard_deviation": 0.21, "sites": 3}, "above_valence_edge_by_site_in_hse06_ev": [null, null, 3.13, 2.57, 2.76, null], "notes_on_hse06": ["At 3 of the 6 sites there is no value, as a carrier lay away from the defect, the orbital nearest the gap wasn't the defect's, the changed state wasn't found on it, or a calculation failed. The mean leaves such sites out."]}], "u_by_charge_in_hse06_ev": {"0": {"mean": 0.11, "standard_deviation": 0.24, "sites": 3}}, "states_in_hse06": [{"charge": "+1", "sites_where_it_is_the_lowest_of_the_charges_tried_somewhere_in_the_gap": 6, "sites_by_unpaired_electrons": {"0": 6}, "bonds_of_the_added_H": {"Nb": {"mean_number": 2.0, "mean_length_angstrom": 1.98}}, "formation_energy_in_hse06_ev": {"mean": 0.34, "standard_deviation": 0.19, "sites": 6}, "formation_energy_in_r2scan_ev": {"mean": 1.27, "standard_deviation": 0.14, "sites": 6}}, {"charge": "0", "sites_by_where_its_carriers_lie": {"on or beside the defect": 5, "some trapped elsewhere in the film": 1}, "sites_where_it_is_the_lowest_of_the_charges_tried_somewhere_in_the_gap": 3, "sites_by_unpaired_electrons": {"1": 6}, "sites_by_element_with_most_spin": {"Nb": 6}, "the_guests_spin_and_bonds_are_of": "the 5 of these sites with no carrier elsewhere", "spin_on_the_added_H_where_the_state_has_unpaired_electrons": {"mean": 0.07, "standard_deviation": 0.02, "sites": 5}, "bonds_of_the_added_H": {"Nb": {"mean_number": 2.0, "mean_length_angstrom": 1.96}}, "formation_energy_in_hse06_ev": {"mean": 4.22, "standard_deviation": 0.27, "sites": 6}, "formation_energy_in_r2scan_ev": {"mean": 4.43, "standard_deviation": 0.27, "sites": 6}}, {"charge": "−1", "sites_by_where_its_carriers_lie": {"some trapped elsewhere in the film": 3, "on or beside the defect": 3}, "sites_where_it_is_the_lowest_of_the_charges_tried_somewhere_in_the_gap": 6, "sites_by_unpaired_electrons": {"0": 5, "2": 1}, "sites_by_element_with_most_spin": {"Nb": 1}, "the_guests_spin_and_bonds_are_of": "the 3 of these sites with no carrier elsewhere", "spin_on_the_added_H_where_the_state_has_unpaired_electrons": {"mean": 0.14, "sites": 1}, "bonds_of_the_added_H": {"Nb": {"mean_number": 2.3, "mean_length_angstrom": 1.99}}, "formation_energy_in_hse06_ev": {"mean": 8.07, "standard_deviation": 0.4, "sites": 6}, "formation_energy_in_r2scan_ev": {"mean": 7.36, "standard_deviation": 0.31, "sites": 5}}], "film": {"cells": 6, "atoms_in_a_cell": {"Nb": 30, "O": 75}, "atoms_of_all_its_cells_by_number_of_bonds_in_r2scan": {"Nb": {"4": 2, "5": 55, "6": 112, "7": 11}, "O": {"1": 3, "2": 316, "3": 127, "4": 4}}, "density_in_r2scan_rvv10_g_per_cm3": 4.32, "static_dielectric_constant_in_r2scan": 28.46, "electronic_dielectric_constant_in_r2scan": 4.97, "gap_in_hse06_ev": 4.31, "gap_in_r2scan_ev": 3.21, "cells_found_to_trap_one_hole_stably_with_nothing_added_in_hse06": "6 of 6", "level_of_that_hole_above_valence_edge_in_hse06_ev": {"mean": 1.13, "standard_deviation": 0.15, "sites": 6}, "cells_found_to_trap_one_electron_stably_with_nothing_added_in_hse06": "6 of 6", "level_of_that_electron_above_valence_edge_in_hse06_ev": {"mean": 3.94, "standard_deviation": 0.12, "sites": 6}}, "notes_on_the_results": {"warnings": ["A later check found that this learned potential's quench tends to leave Nb₂O₅ too open. We haven't tested how that affects the defects."]}, "run_times": ["a batch of r²SCAN relaxations in our DFT code, 97 runs (105 atoms): 14 to 575 s each on 16 vCPUs (AMD EPYC).", "a batch of HSE06 relaxations in our DFT code, 37 runs (2 to 105 atoms): 13 to 1,507 s each on 16 vCPUs (AMD EPYC).", "a batch of HSE06 single points in our DFT code, 5 runs (105 atoms): 37 to 181 s each on 16 vCPUs (AMD EPYC)."]}